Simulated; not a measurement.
{"reaction": "AlBr3(AsH3) → AlBr3 + AsH3", "what": "Loss of AsH3 from (arsine)tribromoaluminium as a neutral molecule, in the gas", "ligands": {"AsH3": "arsine"}, "about": "Each species is calculated as one uncharged molecule in vacuum, in its lowest form found, whatever its form in a real solid, liquid or vapour. Molecules are chosen to fill series, and some have never been made.", "series": ["Loss of AsH3 from MBr3(AsH3) as a neutral molecule, in the gas", "Loss of L from AlBr3L as a neutral molecule, in the gas", "Loss of AsH3 from Al(AsH3)Z3 as a neutral molecule, in the gas"], "method": {"program": "The DFT code, in Gaussian basis sets, with all electrons and scalar relativity (X2C).", "structures": "Shapes, conformers and spins were searched with the learned potential OrbMol-v2. The lowest few of each spin were then relaxed in PBE0-D3(BJ), which also gave the harmonic vibrations. That used x2c-TZVPPall on C and H, and the energies' basis on other atoms.", "energies": "Single points on those structures, each with a search for lower electronic states, in x2c-TZVPPall (quadruple zeta from K on) with added diffuse functions, and with no counterpoise correction. Open shells are unrestricted, and so is a singlet where that lowers it. Each species has the spin that is lowest in ωB97M-V, which is the main method. ωB97M(2) is a double hybrid.", "CCSD(T)": "On restricted Hartree–Fock orbitals, in x2c-TZVPPall, plus MP2's change on going to x2c-QZVPPall with added diffuse functions. Hf to Hg instead have cc-pwCVTZ-PP and cc-pwCVQZ-PP, with core potentials. The valence is correlated, with any shells just under it, and the rest is frozen. It isn't extrapolated to a complete basis.", "thermal_terms": "An ideal gas at 1 bar, of rigid rotors with PBE0-D3(BJ)'s unscaled harmonic vibrations. The entropy of modes under about 100 cm⁻¹ is damped by Grimme's formula. Only one conformer counts, so entropies and free energies of floppy molecules are rough. All the methods share these terms, and the spin–orbit shift.", "charges_and_bond_orders": "Intrinsic charges and spin populations come from the DFT code's own form of intrinsic atomic orbitals, and bond orders are Wiberg–Mayer indices in similar orbitals.", "spin_orbit_coupling": "Only degenerate radicals' first-order lowering is counted, from their PBE0 orbitals, or for a free atom from the DFT code's built-in PBE atom."}, "check_against_measurements": "On 25 measured binding enthalpies of neutral ligands (mostly CO on transition metals, and amines and ethers on group 13), ωB97M-V is off by a mean of 13 kJ/mol (12%), and misses the marks that were set beforehand. Its changes between like molecules are 52% off, and 23 of the 27 clear ones have the right sign. The other methods' mean errors are PBE0-D3(BJ) 14% (a miss), r²SCAN-D4 17% (a miss), ωB97M(2) 27% (a miss), CCSD(T) 9.9% on 18. CCSD(T)'s leaves out 2 cases with a free Cu atom or opposed spins, withheld by a rule made after this check showed that such values can be far off.", "check_of_the_search": "Of 139 random reactions that were searched again, with 2.5 times the effort and other random starts, 0 of 263 species and 2 of 32 saddles came out over 4 kJ/mol lower. The largest fall in a barrier was 41 kJ/mol (13%). The reaction enthalpies moved by a mean of 0.1 kJ/mol (0.04%). That leaves out 1 whose repeat hadn't ended.", "products_less_reactants": {"enthalpy_at_298_K_kJ_per_mol": {"ωB97M-V": 57.2, "PBE0-D3(BJ)": 67.4, "r²SCAN-D4": 58.9, "ωB97M(2)": 59.8, "CCSD(T)": 58.0}, "agreement": "The 5 values agree on its sign. They span 10 kJ/mol, or 18% of ωB97M-V's.", "its_parts_kJ_per_mol": {"ωB97M-V electronic energy": 64.5, "spin–orbit shift": 0.0, "PBE0-D3(BJ) zero-point energy": -7.1, "heating to 298 K": -0.2}, "PBE0-D3(BJ)_entropy_at_298_K_J_per_mol_K": 142, "ωB97M-V_Gibbs_energy_at_1_bar_kJ_per_mol": {"298 K": 15, "500 K": -16, "700 K": -46}, "D3(BJ)_dispersion's_part_of_PBE0's_value_kJ_per_mol": 13.7}, "the_broken_bond_in_PBE0-D3(BJ)": {"ligand": "AsH3", "distances_Å": {"Al–As": 2.572}, "bond_order": 0.52, "relaxed_force_constant_N_per_m": 65, "ligand's_intrinsic_charge_e": 0.33, "ligand's_Bader_charge_e": 0.05, "electronic_energy_to_part_the_unrelaxed_fragments_kJ_per_mol": 103, "their_relaxation_afterwards_kJ_per_mol": {"the rest": -19, "the ligand": -10}}, "ceilings_on_the_rate": {"method": "A rough ceiling, as no path was searched: the equilibrium constant, times the rate at which the two products would rejoin if every collision of hard spheres 5 Å across did so, and at most kT/h. A barrier to rejoining, a change of spin or the need to line up makes the real rate lower, perhaps by powers of ten. It's the forward rate alone, in the high-pressure limit, so a small molecule at a reactor's pressure can be far slower, and a surface far faster. The rates aren't checked against measurements, and an error of 10 kJ/mol changes one 8-fold at 300 °C. The methods share their entropies, whose error can be tenfold too, and isn't in the spread.", "200 °C": {"log10_of_the_rate_per_s": {"ωB97M-V": 11.0, "PBE0-D3(BJ)": 9.9, "r²SCAN-D4": 10.8, "ωB97M(2)": 10.7, "CCSD(T)": 10.9}, "spread_across_methods_in_powers_of_ten": 1.1, "in_ωB97M-V": {"set_by": "the products' parting", "ΔH_kJ_per_mol": 55, "log10_of_the_prefactor_of_exp(−ΔH/RT)_per_s": 17.0}}, "300 °C": {"log10_of_the_rate_per_s": {"ωB97M-V": 12.1, "PBE0-D3(BJ)": 11.2, "r²SCAN-D4": 12.0, "ωB97M(2)": 11.9, "CCSD(T)": 12.0}, "spread_across_methods_in_powers_of_ten": 0.9, "in_ωB97M-V": {"set_by": "the products' parting", "ΔH_kJ_per_mol": 53, "log10_of_the_prefactor_of_exp(−ΔH/RT)_per_s": 16.9}}, "400 °C": {"log10_of_the_rate_per_s": {"ωB97M-V": 12.9, "PBE0-D3(BJ)": 12.1, "r²SCAN-D4": 12.7, "ωB97M(2)": 12.7, "CCSD(T)": 12.8}, "spread_across_methods_in_powers_of_ten": 0.8, "in_ωB97M-V": {"set_by": "the products' parting", "ΔH_kJ_per_mol": 52, "log10_of_the_prefactor_of_exp(−ΔH/RT)_per_s": 16.9}}}, "species": [{"species": "AlBr3(AsH3)", "name": "(arsine)tribromoaluminium", "formula": "H3AlAsBr3", "spin": "singlet", "starts_relaxed": {"by the learned potential": 32, "by DFT, until clearly higher": 4}, "in_PBE0-D3(BJ)": {"bonds_to_the_centre": [{"ligand": "Br", "count": 3, "distances_Å": {"Al–Br": 2.263}, "bond_order": 0.91, "relaxed_force_constant_N_per_m": 192, "ligand's_intrinsic_charge_e": -0.33}, {"ligand": "AsH3", "count": 1, "distances_Å": {"Al–As": 2.572}, "bond_order": 0.52, "relaxed_force_constant_N_per_m": 65, "ligand's_intrinsic_charge_e": 0.33}], "angles_degrees": {"As–Al–Br": [99, 100], "Br–Al–Br": [117]}, "centre's_charge_e": {"intrinsic": 0.67, "Bader": 2.32}, "dipole_moment_D": 5.03, "highest_filled_level_eV": -8.03, "orbital_gap_eV": 6.83, "zero_point_energy_kJ_per_mol": 74.0, "entropy_at_298_K_J_per_mol_K": 426, "strongest_harmonic_infrared_bands_[cm⁻¹,km/mol]": [[285, 76], [471, 223], [890, 76], [2282, 54], [2307, 48]], "atoms_Å": "Al 0.000 0.000 0.000; Br 1.530 -1.067 -1.280; Br -1.712 1.023 -1.068; Br -0.411 -0.849 2.056; As 1.374 2.072 0.658; H 1.853 2.983 -0.432; H 2.669 1.866 1.386; H 0.746 3.088 1.564"}}, {"species": "AlBr3", "name": "aluminium tribromide", "formula": "AlBr3", "spin": "singlet", "starts_relaxed": {"by the learned potential": 16, "by DFT, until clearly higher": 3}, "in_PBE0-D3(BJ)": {"bonds_to_the_centre": [{"ligand": "Br", "count": 3, "distances_Å": {"Al–Br": 2.225}, "bond_order": 1.03, "relaxed_force_constant_N_per_m": 229, "ligand's_intrinsic_charge_e": -0.27}], "angles_degrees": {"Br–Al–Br": [120]}, "centre's_charge_e": {"intrinsic": 0.82, "Bader": 2.31}, "dipole_moment_D": 0.0, "highest_filled_level_eV": -8.61, "orbital_gap_eV": 6.89, "zero_point_energy_kJ_per_mol": 9.5, "entropy_at_298_K_J_per_mol_K": 345, "strongest_harmonic_infrared_bands_[cm⁻¹,km/mol]": [[170, 15], [507, 283]], "atoms_Å": "Al 0.000 0.000 0.000; Br 0.593 -1.362 -1.656; Br -0.031 2.201 -0.326; Br -0.561 -0.838 1.983"}}, {"species": "AsH3", "name": "arsine", "formula": "H3As", "smiles": "[AsH3]", "spin": "singlet"}], "run_times": ["search over shapes, conformers and spins, with the learned potential OrbMol-v2, 3 runs (4 to 8 atoms): 18 to 35 s each on 4 vCPUs (AMD EPYC).", "PBE0-D3(BJ) relaxations and vibrations, in the DFT code (8 atoms): 614 s on 8 vCPUs (AMD EPYC).", "single points in four functionals, with PBE0's charges and bond orders, in the DFT code (8 atoms): 98 s on 8 vCPUs (AMD EPYC).", "PBE0-D3(BJ) relaxations and vibrations, in the DFT code, 2 runs (4 atoms): 25 to 179 s each on 4 vCPUs (AMD EPYC).", "single points in four functionals, with PBE0's charges and bond orders, in the DFT code, 2 runs (4 atoms): 11 to 35 s each on 4 vCPUs (AMD EPYC).", "CCSD(T) in a triple-zeta basis, and MP2 in a quadruple-zeta one, in the DFT code (8 atoms): 76 s on 16 vCPUs (AMD EPYC).", "CCSD(T) in a triple-zeta basis, and MP2 in a quadruple-zeta one, in the DFT code (4 atoms): 26 s on 8 vCPUs (AMD EPYC).", "CCSD(T) in a triple-zeta basis, and MP2 in a quadruple-zeta one, in the DFT code (4 atoms): 5 s on 4 vCPUs (AMD EPYC).", "PBE0-D3(BJ) single points of the two unrelaxed fragments, in the DFT code (4 atoms): 13 s on 4 vCPUs (AMD EPYC)."]}